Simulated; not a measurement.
{"formula": "In2Zr2TiS6", "space_group": "C2/m", "property": "Bader charges", "method": {"name": "r²SCAN, with Bader's analysis of the density", "program": "our DFT code", "known_error": "In our tests on over 100 crystals, our DFT code's and VASP's mean charges of an element differed by 0.01 e in the median, and by about 0.3 e at most, in perchlorates, where our DFT code's match a calculation with all the electrons."}, "notes": ["A Bader charge is not an oxidation state: in a salt it's usually smaller, and in an alloy it also counts how the atoms share the space.", "Our own script averages the atoms' charges, and gives any maximum of the density on a bond between two like atoms of a non-metal or metalloid to those atoms.", "Electrons between the atoms, as in an electride, count as an atom's unless the density has a maximum there.", "The remaining notes are on the crystal's structure and ground state.", "Without a U, r²SCAN can turn an insulating sulfide or selenide with moments into a metal, as r²SCAN did GaV₄S₈ in our tests, though most such metals had no gap in HSE06 either.", "r²SCAN can give a metal moments that are too large, or that the real one lacks, and can choose the wrong order."], "caution": "The crystal's structure or ground state is in some doubt; see the notes after the results.", "structure": {"cell": {"a": 6.273, "b": 10.81, "c": 7.855, "beta": 105.7}, "sites": [["In", "4g", 0, 0.1674, 0], ["Zr", "4h", 0, 0.3299, 0.5], ["Ti", "2c", 0, 0, 0.5], ["S", "4i", 0.2568, 0, 0.3065], ["S", "8j", 0.2326, 0.1641, 0.6982]], "relaxed_in": "r²SCAN", "starting_structure": "a calculated one from the Alexandria database"}, "values": {"mean_charges_e": {"In": 0.76, "Zr": 2.07, "Ti": 1.66, "S": -1.22}, "mean_basin_volumes_Å3": {"In": 27.2, "Zr": 12.7, "Ti": 10.1, "S": 27.1}}, "ground_state": {"method": "r²SCAN", "program": "our DFT code", "energy_above_hull_meV_per_atom": 43, "magnetic_order": "antiferromagnetic"}, "notes_on_the_results": {"notes": ["The remaining notes are on the crystal's structure and ground state.", "A non-collinear magnetic order, of which none was calculated, is likely to be lower."]}, "run_times": {"this_property": ["Our DFT code, r²SCAN single point with Bader charges (22 atoms, 192 k-points, spin-polarised): 1.8 min on 16 vCPUs (AMD EPYC)."]}}